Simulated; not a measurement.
{"formula": "Sr2CuFeO3S", "space_group": "P4/nmm", "property": "vacancy", "of": {"defect": "O vacancy", "site": ["O", "4f", 0.75, 0.25, 0.2884], "charge": 0}, "method": {"name": "r²SCAN supercell, relaxed in a fixed cell", "program": "dft", "known_error": "In 25 pure metals the vacancy's energy was 0.3 eV from the measured one on average and up to 1.1 eV off, and O's in twelve oxides 0.8 eV and up to 1.9; no alloy or metallic compound was checked, and of magnetic compounds only two oxides, whose O vacancies were 0.3 and 0.9 eV too high."}, "notes": ["It is in an antiferromagnetic supercell of 128 atoms that repeats every 11.0 Å.", "In the compound the chemical potential of O is at most its element's, and wherever it is lower, the vacancy costs less by as much.", "Only the neutral defect was calculated, though in a crystal with a gap a charged one may cost less.", "An element's sites are numbered in the order in which the structure lists them.", "The remaining notes are on the crystal's structure and ground state.", "r²SCAN can choose the wrong magnetic order, or give one to a crystal that really has none."], "caution": "The crystal's structure or ground state is in some doubt; see the notes after the results.", "structure": {"origin_choice": 2, "cell": {"a": 3.883, "c": 15.69}, "sites": [["Sr", "2c", 0.25, 0.25, 0.1842], ["Sr", "2c", 0.25, 0.25, 0.4118], ["Cu", "2a", 0.75, 0.25, 0], ["Fe", "2c", 0.25, 0.25, 0.6897], ["O", "2c", 0.25, 0.25, 0.5687], ["O", "4f", 0.75, 0.25, 0.2884], ["S", "2c", 0.25, 0.25, 0.9102]], "relaxed_in": "r²SCAN", "starting_structure": "a calculated one from the Materials Project"}, "values": {"formation_energy_with_its_atom_put_in_its_element_eV": 4.61, "the_same_with_no_atom_moved_eV": 4.97, "element_as": "O₂ molecules", "change_of_net_moment_muB": 0.0}, "ground_state": {"method": "r²SCAN", "program": "dft", "energy_above_hull_meV_per_atom": 0, "magnetic_order": "antiferromagnetic"}, "notes_on_the_results": {"notes": ["Of the sites that DFT relaxed, the cheapest is O2.", "Relaxing moves the nearest atoms: 2 Fe by 0.06 Å outwards.", "The crystal's gap in r²SCAN is 0.99 eV, and the vacancy leaves 2.0 electrons in it, about 0.3 eV above the valence band.", "A learned potential (PET-OMat) gave DFT its first guesses, and found no other low minimum by pushing the atoms around this vacancy. Also relaxed: O1, 0.54 eV higher (its largest move is Sr's 0.12 Å and its highest filled level lies about 0.5 eV above the valence band).", "The remaining notes are on the crystal's structure and ground state.", "Without a U, the gap in r²SCAN of a compound with moments on an open d shell can be several times too narrow."]}, "run_times": {"this_property": ["The learned potential PET-OMat, relaxations of a supercell with a vacancy (127 atoms, 2 defect positions): 2.1 min on 16 vCPUs (Intel Xeon).", "r²SCAN relaxation in a fixed cell, 3 runs (8 k-points, spin-polarised): from 3.5 min (127 atoms, 6 steps) to 5.1 min (127 atoms, 5 steps) on 16 vCPUs (AMD EPYC), summing to 13 min.", "r²SCAN single point, 2 runs (32 atoms, spin-polarised): 54 s (32 k-points) and 6.7 min (144 k-points) on 4 vCPUs.", "r²SCAN single point, 3 runs (127 atoms, spin-polarised): from 98 s (8 k-points) to 14 min (36 k-points) on 16 vCPUs (AMD EPYC), summing to 19 min.", "Together these used 9.7 vCPU-hours.", "Its runs, timed or not, include those on the perfect crystal, but not any shared ones behind its element's energy."]}}